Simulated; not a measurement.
{"formula": "AgInTe2", "space_group": "I-42d", "property": "the band gap in the modified Becke–Johnson potential, a semilocal stand-in for a hybrid", "method": {"name": "the mBJ potential, starting from the crystal as relaxed in r²SCAN+rVV10", "program": "VASP 6.6.1", "run_in": "mBJ", "in_general": "Tran and Blaha's potential (2009) is made for gaps. It is self-consistent on the ground state's structure and magnetic order, without spin–orbit coupling. In our tests against measured gaps, it erred by 0.2 eV without bias for 29 common s–p semiconductors, where r²SCAN was 0.55 too low. mBJ averaged 0.7 too low for wide-gap insulators, 0.4 for empty d shells and 1.3 for copper(I). Open d shells can be far off. VASP gives the potential and its levels, and our own scripts find the band edges.", "caveats": ["The authors of mBJ fitted its two parameters to the measured band gaps of 23 solids, and this crystal may have been among them."]}, "structure": {"cell": {"a": 6.481, "c": 12.74}, "sites": [["Ag", "4a", 0, 0, 0], ["In", "4b", 0, 0, 0.5], ["Te", "8d", 0.2459, 0.25, 0.125]], "relaxed_in": "r²SCAN+rVV10", "starting_structure": "a measured one from the Crystallography Open Database"}, "values": {"band_gap_in_mBJ_in_eV": 0.97, "excess_of_the_least_direct_gap_over_the_band_gap_in_mBJ_in_eV": 0}, "notes_on_the_results": {"notes": ["Band gap in mBJ, by VASP, on the structure that r²SCAN+rVV10 gave: 0.97 eV, direct, at Γ.", "The potential's strength c, which follows from the cell's mean of |∇ρ|/ρ, is 1.24. Becke and Johnson's own potential has c = 1.", "Band gap in r²SCAN+rVV10 itself, by our DFT code in the ground state: 0.56 eV, direct, at Γ."]}, "run_times": {"this_calculation": ["VASP, mBJ ground state and band-edge search (8 atoms, 75 k-points): 3.9 min on 16 vCPUs (AMD EPYC)."]}}